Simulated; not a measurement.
{"film": "Ir", "face": "Ir(100)", "precursor": "Ir(C2H4)2(acac)", "co_reactants": ["CH3OH"], "abbreviations": {"Hacac": "acetylacetone (enol), C5H8O2", "acac": "acetylacetonate, C5H7O2"}, "about": "A calculated cycle of thermal atomic layer deposition (ALD), in growth on one face of the film itself, so it says nothing of nucleation on another material. Its values are calculated, and use a measurement only where they say so. The precursor and the process may never have been tried, and volatility wasn't calculated. * marks an adsorbed species, (g) a gas and (s) a solid. Formulas show which atoms are joined, and no multiple bonds.", "caveat": "In rev-vdW-DF2's tests of this slab with Cl, CO and an adatom, a finer k-mesh than the energies' moved an energy of adsorption by up to 0.009 eV (0.5%), a wider cell (where the site was the same) by 0.02 eV (0.9%), and more held layers by 0.06 eV (3.3%), where the percentages are of those energies' mean size. This face is as it was cut. A real clean Ir(100) takes on a denser, nearly hexagonal top layer, which many adsorbates undo, and which wasn't calculated.", "series": ["Thermal ALD on Ir(100) with CH3OH, in which the metal's precursor changes", "Thermal ALD on Ir(100) from Ir(C2H4)2(acac), in which the co-reactant changes", "Thermal ALD from Ir(C2H4)2(acac) and CH3OH, in which the film or its face changes"], "conditions": "Ir(C2H4)2(acac) at 10 Pa for 2 s, then CH3OH at 100 Pa for 10 s, each followed by 5 s in vacuum.", "method": {"slab": "The slab was cut from the crystal at rev-vdW-DF2's lattice (a = 3.859 Å), and is 7.7 Å thick, with its lowest 60% of atoms held. In rev-vdW-DF2 its surface energy is 22% above that of the lowest face that was tried, (111).", "dft": "Plane-wave PAW DFT in our DFT code. Each adsorbed fragment and each step was calculated alone on a slab about 11 to 14 Å wide. Learned potentials proposed poses and paths, and rev-vdW-DF2 gave the structures and the adsorbates' harmonic vibrations. r²SCAN+rVV10, optB88-vdW and RPBE are single points on those. optB88-vdW is close kin to rev-vdW-DF2, so their agreement shows little. RPBE has no dispersion, and can leave a molecule unbound on those structures, which acts as a false barrier to its landing, so its kinetics means little for bulky precursors.", "network": "The steps were listed by rule: the loss of each ligand, the scissions of small fragments, chosen transfers of H and of ligands, and the ways to volatile products. A step outside that list may be faster. A metal complex or silane that any of our cycles doses is taken only in the pose in which it lands, even where a step makes it on the face. Some have a form that is lower by 0.2 to about 2 eV, so such a step can be far too slow. A larger ligand breaks down only by the one or two routes that a rough search with the learned potential PET-MAD found easiest, and takes H in one order. That choice matters: for one Ru precursor, adding other cycles' carbon fragments cut the growth 7 to 600 times, and the precursor's own deposition thousands of times.", "rates": "Harmonic transition-state theory, on the adsorbates' own modes less a saddle's lowest, with those under 50 cm⁻¹ raised to that, and ideal gases with their full entropy. There's no tunnelling, and equivalent paths count once. Diffusion and a molecule's landing in its adsorbed state are assumed to have no barrier. An atom joins or leaves a solid, with no barrier, as a bare adatom. On a flat face a lone one usually lies well above the solid, so the last ligand may leave more easily at a real step or island. A metal atom can also do so with one of the face's O, as at a kink, and in a further run with one halogen. Either can give etching, which may or may not be real. Where DFT's layers of a compound film's own elements, or of Al or Zn, gather into islands, atoms also pass straight between those and the solids, which can speed etching as well as growth, though a step's values are a lone adatom's. Other atoms first have to leave theirs.", "simulation": "Our own mean-field rate equations, with 15 sites a nm² and nothing fitted to measurements, ran from the clean face for up to 100 cycles. Residues can go on building up for thousands, so even a growth that isn't marked as still changing may later fall, or stop. By-products never return, one with a metal, Si or B but no C or H leaves no faster than its vapour pressure in that functional allows (where it isn't also a reactant, and the calculated solids and 100 Pa of O2 can make it up; RPBE's is often many powers of ten above the others', and can give false etching), and the face keeps its structure. In a cycle, residues stay on top and block the face, and a solid that their chemical potentials favour is only noted. The precursor was also run by itself, on the steps that all its cycles on this face share, and once more with its metal's carbides, nitrides, oxides and phosphides free to grow and one atomic layer of the film within reach. Any carbon of its own can also become graphite, with no barrier, in a third such run, and in no other. In those three its own O, and its N except on a nitride, are crowded as its other fragments are. No other solid has a surface of its own, so the model can miss the growth of an oxide that ends a real window. The cycles ended sooner only where they repeated exactly, or were very slow to integrate. Any others are marked as still changing if their deposit varied by over 5% plus 0.005 atoms a nm² in the last 30, unless they swing. A swing's mean can depend on the time steps. Bare foreign adatoms that are under 1e-20 a site name no solid, unless the face also holds islands of them, or bare carbon chains.", "crowding": "A fragment's binding weakens as in DFT's layers of it, or of one with the same two or more atoms other than H, and steeply beyond the densest, which a small cell can make too sharp for a large ligand. Any other, and NH3, is raised by the layer's spreading pressure times its van der Waals footprint, and if it's volatile by at most its binding. Any attraction in DFT's layers is left out, unless single atoms gather into islands. A gas with a calculated vapour pressure counts as volatile above 1e-4 Pa, a sharp switch that can itself start or stop the growth. Only this cycle's own layers lend their curves, so another cycle on this face may crowd the same fragment differently. A molecule that may lie on top of the layer takes almost no room, so one that evaporates slowly can pile up past a layer. A metal complex's saddle is raised as its reactants are, and any other by the mean of its two sides. There are no hydrogen bonds between unlike species, so NH3 and H2O are hindered too much. In 5678 of our rev-vdW-DF2 calculations of a fragment or a saddle in a layer of another, made after this rule was chosen, the mean rise was 0.52 eV, and 0.80 eV by this rule, whose mean error was 0.50 eV (77% of the rises' mean size). 40% of those layers were of O, CO, Cl or F, and 75% on pure metals. A full layer can jam, since a step's products need their whole size in it, which can give a false lack of growth. Growth can be very sensitive to those sizes: making one residue 7% smaller cut one cycle's a hundredfold, and giving fragments that differ only in H their own sizes, in place of one, moved some onsets by over 200 K, in several functionals alike. The model also assumes that H crowds only H, that bare metal atoms crowd only each other, that a co-reactant's own O, N, halogen, Si, B, Al or Zn species crowd only each other (but for O beside a halide or oxide precursor), and that all the rest crowd each other. In DFT's layers those groups do crowd each other. The assumption stands in for a real layer's defects and for reactions on top of it, so the groups' amounts can add up to more than a real face holds. One further run has a single group. Where a layer was calculated in two cells, and its lone fragment binds more strongly in the wider one than in the narrower, that gain is left out, as is any smaller repulsion."}, "checks_against_measurements": ["This model missed our pass mark against published processes (70% of each outcome right, and temperatures within 50 K, better than guessing their median and 75% in order). So did an earlier version, whose cases guided its changes. It ran at its own doses, on flat faces, and is fitted to no case, but wasn't built blind to any. Growth counted, self-limited or not, at any temperature that the paper tried, unless one foreign solid stayed favoured. The figures are rev-vdW-DF2's. Its new cases are too few for a pass. Of 6 processes that grew the metal, it grew it in 3, but all of those are just old cases with one more dose. In 6 that grew an oxide or a nitride, it grew no metal, but nothing else either. For 7 precursors, its temperatures of decomposition were a mean 219 K from the published ones (42% of the absolute temperature; +162 K with its sign), or 120 K (23%; +40 K) if their carbon can become graphite, against 85 K for guessing their median. Many of the published ones are only upper bounds, and one is disputed. On the old cases, which are no test of the changes, it grew the metal in 19 of the 24 that did (RPBE in 4, and rev-vdW-DF2 in 2 if every adsorbate crowds every other), and wrongly in 3 of the 11 that didn't. It was off by 78 K (16%; +58 K) in 18 lowest reported temperatures of growth, against 47 K for guessing, and by 267 K (50%; +255 K) in 8 of decomposition, or 126 K (24%; +37 K) with graphite, against 86 K. Temperatures outside 50 to 650 °C count as those ends, and without graphite 9 of the 15 precursors didn't decompose below 650 °C. Most of the processes that grew the metal burn the ligands of Ru, Rh or Ir, and none confirms the model's growth from a chloride, or of a silicide or an aluminide.", "The model also missed our pass mark on published processes for Co, Cu, Ni, Pt, W and four nitrides, with no silicide or aluminide among them. They were listed beforehand, but the model was then changed after runs on closely related cycles, and a few weren't calculated. In rev-vdW-DF2 it grew the metal in 13 of 15 that did (7 if every adsorbate crowds every other, and 4 in RPBE), though two of those were only a Cu precursor's own decomposition. The count stayed at 13 until more of nitrogen's steps were added, which made it 14, but that came after these results had been seen, so the gain is no test. It grew the metal in just 2 of 12 more that had been set aside as poorer tests. It grew a conducting nitride in 2 of 10 that did, and only from 450 °C. Of 28 that gave an oxide, another nitride or nothing, it wrongly grew the conductor in 11 (4 with that crowding), and nothing in 14. With O₂ or O₃ as the only co-reactant, all 12 processes of Co, Cu, Ni and W really gave oxides, but it gave the metal in 7. It was off by a mean 122 K (23% of the absolute temperature; +89 K with its sign) in 11 lowest reported temperatures of growth, most of all on the nitrides, against 79 K for guessing their median. In 11 temperatures of decomposition, many only bounds and none on Cu or Ni, it was off by 264 K (51%; +264 K), or 135 K (26%; +84 K) with graphite, against 66 K. Those figures count as 650 °C the 2 that didn't grow below that, and the 7 that didn't decompose (1 with graphite).", "Against the tabulated enthalpies of 26 whole reactions of 12 precursors (halides, carbonyls and RuO₄), for each molecule of precursor, the mean absolute error was 1.57 eV (47% of the mean size) in rev-vdW-DF2, 1.59 (47%) in r²SCAN+rVV10, 1.94 (57%) in optB88-vdW and 1.76 (52%) in RPBE. Every one was too far uphill in every method, so the methods' spread doesn't show this error. VASP repeated three of them in all but RPBE, and was a further 0.05 to 0.36 eV uphill (2% to 13% of the error). In rev-vdW-DF2, 93 differences between them of over 0.3 eV (5.1 on average) were 15% off, and 95% had the right sign. So rev-vdW-DF2 missed our pass mark (0.5 eV and 15%). For 3 that burn two precursors' ligands, the mean absolute error was 5.53 eV (8.9% of the mean size) in rev-vdW-DF2, 4.46 (7.1%) in r²SCAN+rVV10, 5.67 (9.1%) in optB88-vdW and 4.88 (7.8%) in RPBE. So rev-vdW-DF2 missed our pass mark (the same).", "Against 15 barriers of small molecules on Ru, Rh, Ir and NiAl, derived from measurements (three are those of functionals that match molecular beams, one of them RPBE), the mean absolute error was 0.41 eV (46% of the mean size) in rev-vdW-DF2, 0.50 (55%) in r²SCAN+rVV10, 0.35 (39%) in optB88-vdW and 0.16 (18%) in RPBE. On average rev-vdW-DF2 put the 7 from the gas 0.56 eV (77%) too low, the 5 splittings on the surface 0.29 eV (31%) too low and the 3 recombinations 0.28 eV (22%) too high. In rev-vdW-DF2, 29 differences between them of over 0.2 eV (0.87 on average) were 58% off, and 86% had the right sign. So rev-vdW-DF2 missed our pass mark (0.2 eV and 25%, with differences under 50% off and 85% right in sign). RPBE met it. Trends between faces are barely tested. No measured case had a halogen, a precursor or a large ligand, or was on Mo or a silicide.", "Against 9 binding energies of H, O and small molecules on Ru, Rh and Ir, derived from measurements, the mean absolute error was 0.33 eV (29% of the mean size) in rev-vdW-DF2, 0.49 (43%) in r²SCAN+rVV10, 0.33 (29%) in optB88-vdW and 0.29 (25%) in RPBE. In rev-vdW-DF2, all of them were too strong. RPBE's error is mostly that of NH₃ and two alkanes, which it binds too weakly or not at all. In rev-vdW-DF2, 7 differences between them of over 0.2 eV (0.61 on average) were 25% off, and 100% had the right sign. So rev-vdW-DF2 missed our pass mark (0.2 eV and 25%, with differences under 50% off and 85% right in sign). Trends between faces are barely tested. No measured case had a halogen, a precursor or a large ligand, or was on Mo or a compound."], "this_network": {"fragments": 70, "steps": {"with a saddle": 98, "with no saddle on their lowest proposed path": 3, "with an estimated top": 1, "dropped, since a fragment of theirs falls apart by itself": 1, "left out for want of a value": 1}, "layers": 12, "left_out": ["C2H5* → CH3* + CH2*"]}, "how_steps_are_given": "Each functional's list is the reaction energy and the barrier (electronic, in eV), and log10 of the rate constant per second at 200, 300 and 400 °C. All are for the bare face, and count from reactants that lie apart, so crowding changes them. A rate is the constant times each reactant's coverage, and a landing's is for one site at its dose's pressure. The bonds and the prefactor are rev-vdW-DF2's, and the prefactor goes with the electronic barrier at 300 °C. The lists of fastest steps rank only scissions, chosen transfers and desorption, and not additions or most other reverse steps, which may be faster.", "cycle": {"simulation": "rev-vdW-DF2's at 400 °C", "outcome": "no growth of Ir, with solid C favoured", "route": "A closed route for one unit of film, which doesn't run at any useful rate. It's pieced together from the commonest steps in any of that simulation's cycles, with a preference for taking up a co-reactant and for ordinary by-products.", "net": {"reaction": "Ir(C2H4)2(acac)(g) + 9/2 CH3OH(g) → Ir(s) + Hacac(g) + 9/2 HCHO(g) + 4 CH4(g)", "electronic energy, and free energy at 200, 300 and 400 °C with each gas at 1 bar, in eV": {"rev-vdW-DF2": [0.02, -3.25, -3.8, -4.35], "r²SCAN+rVV10": [0.39, -2.89, -3.44, -3.98], "optB88-vdW": [-0.01, -3.28, -3.83, -4.38], "RPBE": [-0.69, -3.97, -4.52, -5.06]}, "agreement": "The functionals agree on the sign at 300 °C, where they differ by up to 1.08 eV, or 28% of its mean size.", "by_other_methods": {"about": "Enthalpy at 298 K, partly from measurement. The gases and the solid's free atoms are in each method, in Gaussians, with rev-vdW-DF2's vibrations. The atoms condense by their elements' measured enthalpies of sublimation (CRC Handbook, 2000), and a compound forms from its elements in rev-vdW-DF2. It has no spin–orbit coupling, whose lowering of a heavy atom would put deposition further downhill. No rate or simulation uses it. Against the tabulated enthalpies of 12 reductions of gaseous halides and oxides by H₂, the mean absolute error was 0.46 eV (20% of the mean size) in ωB97M-V, 0.55 (23%) in ωB97M(2) and 0.35 (15%) in CCSD(T). So ωB97M-V missed our pass mark (0.5 eV and 15%). On the 26 reactions by which the slabs' methods were checked, the mean absolute error was 0.72 eV (21% of the mean size) in ωB97M-V, 0.85 (25%) in ωB97M(2) and 0.32 (9.4%) in CCSD(T). On the 3 that burn ligands, the mean absolute error was 1.68 eV (2.7% of the mean size) in ωB97M-V, 1.68 (2.7%) in ωB97M(2) and 0.32 (2.1%) in CCSD(T) (on the 1 that gave a value). No scored case had Rh or Ir.", "enthalpy_at_25_°C_eV": {"CCSD(T)": -0.13, "ωB97M-V": -0.34, "ωB97M(2)": 0.25}}}, "doses": [{"dose": "Ir(C2H4)2(acac)", "sum": "Ir(C2H4)2(acac)(g) + 9 CHC* → Ir(s) + Hacac(g) + 4 CH4(g) + 18 C*", "steps": [{"step": "Ir(C2H4)2(acac)(g) → Ir(C2H4)2(acac)*", "rev-vdW-DF2": [-3.59, 0.0, 3.6, 3.6, 3.6], "r²SCAN+rVV10": [-4.29, 0.0, 3.6, 3.6, 3.6], "optB88-vdW": [-3.46, 0.0, 3.6, 3.6, 3.6], "RPBE": [-0.67, 0.0, 3.6, 2.8, 1.9]}, {"step": "Ir(C2H4)2(acac)* → Ir(CH2CH)(C2H4)(acac)* + H*, with no saddle by assumption", "note": "Many starts of Ir(C2H4)2(acac)* fell apart as they relaxed on the learned potential PET-MAD, so the simulation lets it split and rejoin with no saddle, beside any path that has one. DFT didn't test that.", "reaction_energy_eV": {"rev-vdW-DF2": -1.26, "r²SCAN+rVV10": -1.39, "optB88-vdW": -1.16, "RPBE": -1.19}}, {"step": "Ir(CH2CH)(C2H4)(acac)* → Ir(CH2CH)(acac)* + C2H4*", "note": "Its top is the highest of several saddles.", "rev-vdW-DF2": [-0.13, 6.9, 7.9, 8.7], "r²SCAN+rVV10": [-0.19, 0.64, 6.2, 7.4, 8.2], "optB88-vdW": [-0.1, 0.53, 7.3, 8.3, 9.0], "RPBE": [-0.11, 0.64, 6.1, 7.3, 8.1], "bonds_at_the_saddle": "Ir–C 2.13 Å", "log10_prefactor": 13.0}, {"step": "Ir(CH2CH)(acac)* → Ir(acac)* + CH2CH*", "rev-vdW-DF2": [-0.27, 0.72, 7.0, 8.3, 9.2], "r²SCAN+rVV10": [-0.29, 0.78, 6.4, 7.8, 8.8], "optB88-vdW": [-0.19, 0.69, 7.3, 8.6, 9.4], "RPBE": [-0.1, 0.55, 8.9, 9.8, 10.5], "bonds_at_the_saddle": "Ir–C 2.45 Å", "log10_prefactor": 14.7}, {"step": "Ir(acac)* → Ir* + acac*", "note": "Its lowest proposed path had no saddle. Any further barrier is the height of a pose on that path over the lowest one.", "rev-vdW-DF2": [0.09, 0.81, 5.3, 6.9, 8.1], "r²SCAN+rVV10": [0.13, 0.9, 4.4, 6.2, 7.4], "optB88-vdW": [0.08, 0.72, 6.2, 7.7, 8.7], "RPBE": [0.0, 0.65, 7.0, 8.3, 9.3], "log10_prefactor": 14.1}, {"step": "C2H4* → CH2CH* + H*", "rev-vdW-DF2": [-0.41, 0.29, 11.2, 11.4, 11.5], "r²SCAN+rVV10": [0.18, 12.3, 12.3, 12.3], "optB88-vdW": [-0.24, 0.45, 9.4, 10.0, 10.3], "RPBE": [-0.2, 9.2, 9.8, 10.2], "bonds_at_the_saddle": "C–H 1.47 Å", "log10_prefactor": 13.9}, {"step": "CH2CH* → C2H2* + H*", "times": "2", "rev-vdW-DF2": [-0.76, 0.27, 10.6, 11.0, 11.4], "r²SCAN+rVV10": [-0.83, 0.22, 11.0, 11.4, 11.7], "optB88-vdW": [-0.77, 0.27, 10.5, 11.0, 11.3], "RPBE": [-0.74, 0.26, 10.6, 11.1, 11.4], "bonds_at_the_saddle": "C–H 1.44 Å", "log10_prefactor": 13.4}, {"step": "C2H2* → CHC* + H*", "times": "2", "rev-vdW-DF2": [0.21, 0.94, 4.5, 6.1, 7.2], "r²SCAN+rVV10": [0.11, 0.92, 4.7, 6.2, 7.3], "optB88-vdW": [0.27, 1.0, 3.9, 5.6, 6.8], "RPBE": [0.26, 0.98, 4.1, 5.7, 6.9], "bonds_at_the_saddle": "C–H 1.47 Å", "log10_prefactor": 14.3}, {"step": "CHC* → C2* + H*", "times": "11", "rev-vdW-DF2": [0.73, 1.34, 0.0, 2.3, 3.9], "r²SCAN+rVV10": [0.7, 1.37, -0.4, 2.0, 3.7], "optB88-vdW": [0.73, 1.35, -0.1, 2.2, 3.9], "RPBE": [0.8, 1.4, -0.7, 1.7, 3.4], "bonds_at_the_saddle": "C–H 1.58 Å", "log10_prefactor": 14.1}, {"step": "acac* + H* → Hacac*", "rev-vdW-DF2": [0.12, 0.98, 2.9, 4.7, 5.9], "r²SCAN+rVV10": [0.19, 1.1, 1.6, 3.6, 5.0], "optB88-vdW": [0.12, 1.0, 2.7, 4.5, 5.8], "RPBE": [0.16, 1.01, 2.6, 4.5, 5.7], "bonds_at_the_saddle": "O–H 1.33 Å", "log10_prefactor": 13.3}, {"step": "Hacac* → Hacac(g)", "rev-vdW-DF2": [2.25, 2.25, -3.6, 0.5, 3.4], "r²SCAN+rVV10": [2.75, 2.75, -8.9, -3.8, -0.3], "optB88-vdW": [2.19, 2.19, -2.9, 1.1, 3.9], "RPBE": [0.37, 0.37, 13.0, 13.1, 13.1], "log10_prefactor": 20.3}, {"step": "C2* → 2 C*", "times": "11", "rev-vdW-DF2": [-1.23, 1.16, 1.0, 3.1, 4.6], "r²SCAN+rVV10": [-1.4, 1.13, 1.4, 3.5, 4.9], "optB88-vdW": [-1.07, 1.14, 1.2, 3.3, 4.8], "RPBE": [-1.23, 1.15, 1.2, 3.3, 4.8], "bonds_at_the_saddle": "C–C 2.08 Å", "log10_prefactor": 13.4}, {"step": "C* + H* → CH*", "times": "4", "rev-vdW-DF2": [-0.09, 0.95, 3.2, 4.9, 6.2], "r²SCAN+rVV10": [-0.01, 1.04, 2.1, 4.1, 5.5], "optB88-vdW": [-0.13, 0.96, 3.1, 4.9, 6.1], "RPBE": [-0.14, 0.94, 3.3, 5.0, 6.2], "bonds_at_the_saddle": "C–H 1.46 Å", "log10_prefactor": 13.3}, {"step": "CH* + H* → CH2*", "times": "4", "rev-vdW-DF2": [0.81, 1.09, 1.9, 3.9, 5.3], "r²SCAN+rVV10": [0.95, 1.15, 1.2, 3.3, 4.8], "optB88-vdW": [0.68, 1.08, 1.9, 3.9, 5.3], "RPBE": [0.71, 1.07, 2.0, 4.0, 5.4], "bonds_at_the_saddle": "C–H 1.45 Å", "log10_prefactor": 13.4}, {"step": "CH2* + H* → CH3*", "times": "4", "rev-vdW-DF2": [0.41, 0.53, 7.2, 8.3, 9.0], "r²SCAN+rVV10": [0.46, 0.58, 6.7, 7.9, 8.7], "optB88-vdW": [0.39, 0.54, 7.2, 8.2, 9.0], "RPBE": [0.36, 0.51, 7.5, 8.5, 9.2], "bonds_at_the_saddle": "C–H 1.55 Å", "log10_prefactor": 12.9}, {"step": "CH3* + H* → CH4*", "times": "4", "rev-vdW-DF2": [0.41, 0.77, 5.6, 7.1, 8.2], "r²SCAN+rVV10": [0.62, 0.89, 4.2, 6.0, 7.3], "optB88-vdW": [0.26, 0.72, 6.0, 7.5, 8.5], "RPBE": [-0.02, 0.63, 7.0, 8.3, 9.3], "bonds_at_the_saddle": "C–H 1.43 Å", "log10_prefactor": 13.8}, {"step": "CH4* → CH4(g)", "times": "4", "rev-vdW-DF2": [0.14, 0.14, 11.2, 11.3, 11.3], "r²SCAN+rVV10": [0.2, 0.2, 10.6, 10.8, 10.9], "optB88-vdW": [0.18, 0.18, 10.8, 11.0, 11.1], "RPBE": [-0.11, 0.0, 13.0, 13.1, 13.1], "log10_prefactor": 12.6}, {"step": "Ir* → Ir(s)", "reaction_energy_eV": {"rev-vdW-DF2": -0.85, "r²SCAN+rVV10": -0.91, "optB88-vdW": -0.74, "RPBE": -0.7}}]}, {"dose": "CH3OH", "sum": "9/2 CH3OH(g) + 18 C* → 9/2 HCHO(g) + 9 CHC*", "steps": [{"step": "CH3OH(g) → CH3OH*", "times": "9/2", "rev-vdW-DF2": [-0.76, 0.0, 5.2, 5.1, 5.1], "r²SCAN+rVV10": [-0.93, 0.0, 5.2, 5.1, 5.1], "optB88-vdW": [-0.78, 0.0, 5.2, 5.1, 5.1], "RPBE": [-0.13, 0.0, 2.6, 2.6, 2.7]}, {"step": "CH3OH* → CH3O* + H*", "times": "9/2", "rev-vdW-DF2": [0.49, 9.1, 9.7, 10.1], "r²SCAN+rVV10": [-0.6, 0.49, 9.1, 9.7, 10.1], "optB88-vdW": [-0.45, 0.54, 8.5, 9.2, 9.7], "RPBE": [-0.26, 0.68, 7.1, 8.1, 8.7], "bonds_at_the_saddle": "O–H 1.28 Å", "log10_prefactor": 14.0}, {"step": "CH3O* → HCHO* + H*", "times": "9/2", "rev-vdW-DF2": [-0.38, 0.59, 8.1, 8.9, 9.5], "r²SCAN+rVV10": [-0.54, 0.61, 7.9, 8.8, 9.4], "optB88-vdW": [-0.21, 0.69, 7.1, 8.1, 8.8], "RPBE": [-0.15, 0.61, 7.9, 8.8, 9.4], "bonds_at_the_saddle": "C–H 1.44 Å", "log10_prefactor": 14.1}, {"step": "HCHO* → HCHO(g)", "times": "9/2", "rev-vdW-DF2": [1.48, 1.48, 1.8, 4.5, 6.4], "r²SCAN+rVV10": [1.83, 1.83, -1.9, 1.5, 3.8], "optB88-vdW": [1.37, 1.37, 3.0, 5.6, 7.3], "RPBE": [0.61, 0.61, 11.1, 12.2, 13.0], "log10_prefactor": 17.6}, {"step": "2 C* → C2*", "times": "9", "rev-vdW-DF2": [1.23, 2.39, -12.5, -8.1, -4.9], "r²SCAN+rVV10": [1.4, 2.52, -14.0, -9.3, -5.9], "optB88-vdW": [1.07, 2.22, -10.7, -6.5, -3.6], "RPBE": [1.23, 2.37, -12.3, -7.9, -4.8], "bonds_at_the_saddle": "C–C 2.08 Å", "log10_prefactor": 12.9}, {"step": "C2* + H* → CHC*", "times": "9", "rev-vdW-DF2": [-0.73, 0.61, 6.5, 7.7, 8.5], "r²SCAN+rVV10": [-0.7, 0.67, 5.8, 7.1, 8.0], "optB88-vdW": [-0.73, 0.62, 6.4, 7.6, 8.4], "RPBE": [-0.8, 0.6, 6.6, 7.7, 8.5], "bonds_at_the_saddle": "C–H 1.58 Å", "log10_prefactor": 13.0}]}]}, "competing_reactions": {"fastest_steps_of_each_reactant_and_ligand": {"Ir(C2H4)2(acac)*": [{"step": "Ir(C2H4)2(acac)* → Ir(CH2CH)(C2H4)(acac)* + H*, with no saddle by assumption", "values": "as above"}, {"step": "Ir(C2H4)2(acac)* → Ir(C2H4)(acac)* + C2H4*", "rev-vdW-DF2": [-1.24, 0.16, 11.7, 12.0, 12.2], "r²SCAN+rVV10": [-1.31, 0.19, 11.3, 11.7, 12.0], "optB88-vdW": [-1.21, 0.15, 11.8, 12.1, 12.3], "RPBE": [-1.39, 0.16, 11.7, 12.0, 12.2], "bonds_at_the_saddle": "Ir–C 2.31 Å", "log10_prefactor": 13.4}, {"step": "Ir(C2H4)2(acac)* → Ir(C2H4)2* + acac*", "note": "Its top is the highest of several saddles.", "rev-vdW-DF2": [-1.17, 0.28, 10.8, 11.3, 11.6], "r²SCAN+rVV10": [-1.24, 0.29, 10.7, 11.2, 11.5], "optB88-vdW": [-1.1, 0.28, 10.9, 11.3, 11.7], "RPBE": [-1.34, 0.21, 11.5, 11.9, 12.1], "bonds_at_the_saddle": "Ir–O 2.42 Å", "log10_prefactor": 13.7}, {"step": "Ir(C2H4)2(acac)* → Ir(C2H4)2(acac)(g)", "rev-vdW-DF2": [3.59, 3.59, -18.5, -11.7, -7.1], "r²SCAN+rVV10": [4.29, 4.29, -25.9, -17.9, -12.3], "optB88-vdW": [3.46, 3.46, -17.1, -10.6, -6.1], "RPBE": [0.67, 0.67, 12.6, 13.1, 13.1], "log10_prefactor": 19.8}], "CH3OH*": [{"step": "CH3OH* → CH3OH(g)", "rev-vdW-DF2": [0.76, 0.76, 8.8, 10.0, 10.9], "r²SCAN+rVV10": [0.93, 0.93, 6.9, 8.5, 9.5], "optB88-vdW": [0.78, 0.78, 8.5, 9.8, 10.7], "RPBE": [0.13, 0.13, 13.0, 13.1, 13.1], "log10_prefactor": 16.7}, {"step": "CH3OH* → CH3O* + H*", "values": "as above"}, {"step": "acac* + CH3OH* → Hacac* + CH3O*", "rev-vdW-DF2": [-0.35, 7.9, 8.5, 8.9], "r²SCAN+rVV10": [-0.42, 0.54, 7.1, 7.8, 8.4], "optB88-vdW": [-0.33, 7.8, 8.4, 8.9], "RPBE": [-0.1, 0.89, 3.4, 4.8, 5.8], "bonds_at_the_saddle": "O–H 1.19 Å, O–H 1.28 Å", "log10_prefactor": 12.6}], "C2H4*": [{"step": "C2H4* → CH2CH* + H*", "values": "as above"}, {"step": "C2H4* → 2 CH2*", "rev-vdW-DF2": [-0.02, 1.13, 1.7, 3.7, 5.1], "r²SCAN+rVV10": [-0.1, 1.11, 2.0, 3.9, 5.3], "optB88-vdW": [0.02, 1.21, 1.0, 3.1, 4.6], "RPBE": [0.04, 1.25, 0.5, 2.7, 4.2], "bonds_at_the_saddle": "C–C 1.98 Å", "log10_prefactor": 13.7}, {"step": "C2H4* → C2H4(g)", "rev-vdW-DF2": [1.68, 1.68, -0.7, 2.3, 4.4], "r²SCAN+rVV10": [1.92, 1.92, -3.2, 0.2, 2.6], "optB88-vdW": [1.63, 1.63, -0.1, 2.8, 4.8], "RPBE": [0.92, 0.92, 7.4, 9.0, 10.1], "log10_prefactor": 17.1}], "acac*": [{"step": "acac* → CH3C(CH)O* + CH3CO*", "rev-vdW-DF2": [-0.74, 0.41, 9.0, 9.8, 10.3], "r²SCAN+rVV10": [-0.91, 0.4, 9.1, 9.8, 10.4], "optB88-vdW": [-0.71, 0.41, 9.0, 9.7, 10.3], "RPBE": [-0.7, 0.35, 9.7, 10.3, 10.8], "bonds_at_the_saddle": "C–C 1.95 Å", "log10_prefactor": 13.4}, {"step": "acac* → CH3C(O)CHC(CH2)O* + H*", "rev-vdW-DF2": [-0.56, 0.52, 7.8, 8.6, 9.1], "r²SCAN+rVV10": [-0.78, 0.38, 9.3, 9.8, 10.2], "optB88-vdW": [-0.48, 0.62, 6.8, 7.7, 8.4], "RPBE": [-0.16, 0.88, 4.0, 5.4, 6.4], "bonds_at_the_saddle": "C–H 1.34 Å", "log10_prefactor": 13.1}, {"step": "acac* + CH3OH* → Hacac* + CH3O*", "values": "as above"}]}, "the_precursor_alone": {"about": "One dose and purge of the precursor on the clean face at 400 °C, in rev-vdW-DF2's simulation.", "gases_given_off_less_taken_up_per_nm2": {"H2(g)": 8.4, "CO(g)": 1.9, "Ir(C2H4)2(acac)(g)": -1.4, "H2O(g)": 0.4, "C2H4(g)": 0.35, "C2H2(g)": 0.34, "CO2(g)": 0.26}, "left_on_each_nm2": {"C*": 4.3, "CHC*": 1.7, "C2*": 0.75}, "doubt": "For its gases to leave at 400 °C, the model's crowding has to weaken their binding: C2H2's by at least 1.2 eV. On a real face they may stay, or react in another way.", "one_of_its_routes": "Ir(C2H4)2(acac)(g) → Ir(s) + 2 CO(g) + 13/2 H2(g) + 2 CHC* + 3 C*", "steps": [{"step": "Ir(C2H4)2(acac)(g) → Ir(C2H4)2(acac)*", "values": "as above"}, {"step": "Ir(C2H4)2(acac)* → Ir(CH2CH)(C2H4)(acac)* + H*, with no saddle by assumption", "values": "as above"}, {"step": "Ir(CH2CH)(C2H4)(acac)* → Ir(CH2CH)(acac)* + C2H4*", "values": "as above"}, {"step": "Ir(CH2CH)(acac)* → Ir(acac)* + CH2CH*", "values": "as above"}, {"step": "Ir(acac)* → Ir(CH3C(O)CHC(CH2)O)* + H*", "rev-vdW-DF2": [-0.5, 0.59, 7.9, 8.8, 9.4], "r²SCAN+rVV10": [-0.65, 8.1, 9.0, 9.5], "optB88-vdW": [-0.48, 0.68, 7.0, 8.0, 8.7], "RPBE": [-0.4, 0.7, 6.7, 7.8, 8.6], "bonds_at_the_saddle": "C–H 1.44 Å", "log10_prefactor": 14.0}, {"step": "Ir(CH3C(O)CHC(CH2)O)* → Ir* + CH3C(O)CHC(CH2)O*", "rev-vdW-DF2": [0.03, 0.71, 5.3, 6.6, 7.5], "r²SCAN+rVV10": [0.0, 0.73, 5.0, 6.3, 7.3], "optB88-vdW": [0.08, 0.69, 5.4, 6.7, 7.6], "RPBE": [0.24, 0.73, 5.0, 6.3, 7.3], "bonds_at_the_saddle": "Ir–O 3.24 Å", "log10_prefactor": 12.8}, {"step": "CH3C(O)CHC(CH2)O* → CH2C(O)CHC(CH2)O* + H*", "rev-vdW-DF2": [-0.48, 0.58, 8.0, 8.9, 9.6], "r²SCAN+rVV10": [-0.62, 0.52, 8.6, 9.4, 10.0], "optB88-vdW": [-0.43, 0.65, 7.3, 8.4, 9.1], "RPBE": [-0.36, 0.66, 7.2, 8.2, 9.0], "bonds_at_the_saddle": "C–H 1.30 Å", "log10_prefactor": 14.1}, {"step": "CH2C(O)CHC(CH2)O* → CH2C(O)CHC(CH)O* + H*", "rev-vdW-DF2": [-0.07, 0.61, 7.9, 8.8, 9.5], "r²SCAN+rVV10": [-0.11, 0.63, 7.7, 8.7, 9.4], "optB88-vdW": [0.02, 0.7, 6.9, 8.0, 8.8], "RPBE": [-0.08, 0.6, 8.0, 8.9, 9.5], "bonds_at_the_saddle": "C–H 1.48 Å", "log10_prefactor": 14.2}, {"step": "CH2C(O)CHC(CH)O* → CHC(O)CHC(CH)O* + H*", "rev-vdW-DF2": [-0.12, 0.56, 8.4, 9.2, 9.8], "r²SCAN+rVV10": [-0.15, 0.59, 8.1, 9.0, 9.6], "optB88-vdW": [-0.04, 0.66, 7.4, 8.4, 9.1], "RPBE": [-0.14, 0.55, 8.6, 9.4, 9.9], "bonds_at_the_saddle": "C–H 1.48 Å", "log10_prefactor": 14.2}, {"step": "CHC(O)CHC(CH)O* → CHC(O)CC(CH)O* + H*", "note": "Its lowest proposed path had no saddle. Any further barrier is the height of a pose on that path over the lowest one.", "rev-vdW-DF2": [-0.39, 9.4, 10.3, 10.9], "r²SCAN+rVV10": [-0.35, 0.65, 8.4, 9.5, 10.3], "optB88-vdW": [-0.41, 0.55, 9.5, 10.4, 11.0], "RPBE": [-0.75, 0.19, 13.0, 13.1, 13.1], "log10_prefactor": 15.2}, {"step": "CHC(O)CC(CH)O* → CHC(O)CCO* + CH*", "rev-vdW-DF2": [-0.16, 0.84, 5.0, 6.5, 7.6], "r²SCAN+rVV10": [-0.24, 0.83, 5.1, 6.6, 7.6], "optB88-vdW": [-0.07, 0.82, 5.2, 6.7, 7.7], "RPBE": [-0.16, 0.84, 4.9, 6.5, 7.5], "bonds_at_the_saddle": "C–C 2.19 Å", "log10_prefactor": 13.9}, {"step": "CHC(O)CCO* → CHC(C)O* + CO*", "rev-vdW-DF2": [-0.79, 0.41, 9.1, 9.9, 10.4], "r²SCAN+rVV10": [-0.94, 0.37, 9.5, 10.2, 10.7], "optB88-vdW": [-0.84, 0.41, 9.2, 9.9, 10.4], "RPBE": [-0.95, 0.41, 9.1, 9.8, 10.4], "bonds_at_the_saddle": "C–C 1.88 Å", "log10_prefactor": 13.5}, {"step": "CHC(C)O* → CCO* + CH*", "rev-vdW-DF2": [-1.02, 0.78, 5.9, 7.3, 8.3], "r²SCAN+rVV10": [-1.13, 0.82, 5.5, 7.0, 8.0], "optB88-vdW": [-0.9, 0.75, 6.2, 7.6, 8.5], "RPBE": [-0.99, 0.79, 5.8, 7.2, 8.2], "bonds_at_the_saddle": "C–C 2.17 Å", "log10_prefactor": 14.2}, {"step": "C2H4* → CH2CH* + H*", "values": "as above"}, {"step": "CH2CH* → C2H2* + H*", "times": "2", "values": "as above"}, {"step": "CCO* → CO* + C*", "rev-vdW-DF2": [-0.96, 0.61, 6.7, 7.8, 8.5], "r²SCAN+rVV10": [-1.12, 0.61, 6.7, 7.8, 8.5], "optB88-vdW": [-0.95, 0.65, 6.3, 7.4, 8.2], "RPBE": [-1.0, 0.6, 6.8, 7.8, 8.5], "bonds_at_the_saddle": "C–C 1.79 Å", "log10_prefactor": 13.1}, {"step": "C2H2* → CHC* + H*", "times": "2", "values": "as above"}, {"step": "CO* → CO(g)", "times": "2", "rev-vdW-DF2": [2.24, 2.24, -7.5, -3.5, -0.7], "r²SCAN+rVV10": [2.48, 2.48, -10.0, -5.6, -2.5], "optB88-vdW": [2.2, 2.2, -7.1, -3.2, -0.4], "RPBE": [1.87, 1.87, -3.6, -0.3, 2.0], "log10_prefactor": 16.2}, {"step": "CH* → C* + H*", "times": "2", "rev-vdW-DF2": [0.09, 1.03, 3.5, 5.2, 6.5], "r²SCAN+rVV10": [0.01, 1.06, 3.3, 5.0, 6.3], "optB88-vdW": [0.13, 1.09, 2.9, 4.8, 6.1], "RPBE": [0.14, 1.08, 3.0, 4.8, 6.1], "bonds_at_the_saddle": "C–H 1.46 Å", "log10_prefactor": 14.3}, {"step": "2 H* → H2*, with no saddle by assumption", "times": "13/2", "note": "Many starts of H2* fell apart as they relaxed on the learned potential PET-MAD, so the simulation lets it split and rejoin with no saddle, beside any path that has one. DFT didn't test that.", "reaction_energy_eV": {"rev-vdW-DF2": 1.24, "r²SCAN+rVV10": 1.51, "optB88-vdW": 1.13, "RPBE": 1.04}}, {"step": "H2* → H2(g)", "times": "13/2", "rev-vdW-DF2": [0.05, 0.05, 11.7, 11.6, 11.6], "r²SCAN+rVV10": [0.07, 0.07, 11.5, 11.5, 11.4], "optB88-vdW": [0.06, 0.06, 11.5, 11.5, 11.5], "RPBE": [-0.03, 0.0, 12.6, 12.3, 12.2], "log10_prefactor": 12.1}, {"step": "Ir* → Ir(s)", "values": "as above"}]}, "by_thermodynamics": {"about": "Each reactant's most favourable overall reaction by itself or with the film, whatever its rate, among the calculated solids and this network's gases, by rev-vdW-DF2's free energy at 300 °C.", "Ir(C2H4)2(acac)": {"reaction": "Ir(C2H4)2(acac)(g) → Ir(s) + 17/4 C(s) + CO2(g) + 15/4 CH4(g)", "electronic energy, and free energy at 200, 300 and 400 °C with each gas at 1 bar, in eV": {"rev-vdW-DF2": [-4.35, -6.82, -7.28, -7.73], "r²SCAN+rVV10": [-4.37, -6.84, -7.31, -7.76], "optB88-vdW": [-4.28, -6.75, -7.21, -7.66], "RPBE": [-4.21, -6.68, -7.14, -7.59]}, "agreement": "The functionals agree on the sign at 300 °C, where they differ by up to 0.17 eV, or 2% of its mean size."}, "CH3OH": {"reaction": "CH3OH(g) → 1/4 CO2(g) + 3/4 CH4(g) + 1/2 H2O(g)", "electronic energy, and free energy at 200, 300 and 400 °C with each gas at 1 bar, in eV": {"rev-vdW-DF2": [-0.68, -0.99, -1.04, -1.09], "r²SCAN+rVV10": [-0.7, -1.01, -1.06, -1.11], "optB88-vdW": [-0.68, -0.99, -1.04, -1.1], "RPBE": [-0.78, -1.09, -1.15, -1.2]}, "agreement": "The functionals agree on the sign at 300 °C, where they differ by up to 0.11 eV, or 10% of its mean size."}}, "decomposition_in_the_gas": {"method": "Single points in Gaussian bases in our DFT code, on PBE0-D3(BJ) structures, for the single steps that a search with the learned potential OrbMol-v2 found likeliest. Saddles have transition-state theory's rates, and bonds that break without one a ceiling, from rejoining at every collision. The rates are for 10 Pa of the vapour in 100 Pa of N2, and are forward ones alone, so less is lost where the products rejoin. Surfaces, chains and routes of several steps aren't counted, and can be far faster. Against 5 measured rates of silanes' and aluminium alkyls' eliminations at high pressure, the rates were off by a mean factor of 18.1 in ωB97M-V, 19.8 in PBE0-D3(BJ) and 86.0 in r²SCAN-D4. As free-energy barriers, in ωB97M-V, 8 differences between them of over 0.2 eV (0.68 on average) were 29% off, and 100% had the right sign. So ωB97M-V missed our pass mark (tenfold, with differences under 50% off and 85% right in sign). No transition metal's rate was checked, nor the slowing at low pressure. These rates aren't in the simulation.", "Ir(C2H4)2(acac)": {"no_result": "It isn't given here."}, "CH3OH": {"fastest_at_400_°C": "CH3OH → CH3 + OH", "log10 of a ceiling on the calculated channels' forward rate per second at 200, 300 and 400 °C": {"ωB97M-V": [-27.2, -20.1, -15.0], "PBE0-D3(BJ)": [-26.3, -19.3, -14.4], "r²SCAN-D4": [-24.5, -17.9, -13.2], "ωB97M(2)": [-27.5, -20.3, -15.2], "CCSD(T)": [-26.8, -19.7, -14.8]}}}}, "simulated_growth": {"about": "Simulated every 25 °C. Growth is the metal's atoms a nm² in the last cycle, and counts from 0.15. It's unlimited, as in chemical vapour deposition, if it's over 30 or if a dose of the precursor by itself still deposits over a quarter as much after 200 to 1,900 s of it, on the shared steps, which lack any traps or routes that this cycle's add. That deposit may then still be changing, by tenfold or more. What one reactant deposits otherwise is named at about that share, and etching is a net loss of the metal. Such rates assume an endless supply of gas. Self-limited growth needn't be saturated, since the cycle may clear the residues that stop a reactant by itself. A window is where growth is self-limited, the metal's share of the deposit is within 9 at.% of the film's, the precursor doesn't go on depositing with its residues, and no foreign solid is named. One is named only if it's favoured at the end of every dose (in unlimited growth, of the precursor's), among the elements and the incomplete set of compounds, nearly all binary, that were calculated. The face also has to hold over one atom a nm² of each of its foreign elements, even if only in whole ligands, so a solid may be favoured within a window too. Of several, the one that gains most for each of its atoms is named, though another may be more stable. All four functionals put every checked deposition from a halide, a carbonyl or RuO4 too far uphill, by about half of its enthalpy's mean size, so a lack of growth, or etching, may be false even where they agree.", "doubt": "As the precursor lands, a ligand already lets go of much of its hold on the metal, so its binding includes that, and its first barriers aren't those of the whole molecule. Whether a search finds such a form is partly chance, and can make similar precursors' binding differ by over 2 eV. The precursor's carbon has no sink in the model's main runs, so any that stays shuts the face, and limits the growth by assumption. A lack of deposition by the precursor alone, or a window's upper end, is therefore no sign that it's stable. In the other limit, if its carbon can also become graphite with no barrier, which may be too easy, the precursor alone first goes on depositing at 175 °C in rev-vdW-DF2. Only bare C atoms and chains become graphite, so any other fragments can jam the face, and delay that by over 100 K.", "rev-vdW-DF2": {"outcomes": {"50 to 650 °C": "no growth of Ir, with solid C favoured"}, "°C": [100, 150, 200, 250, 300, 350, 400], "Ir in a cycle": [0, 0, 0, 0, 0, 0, 0], "Ir from the precursor alone, with no sink for its carbon": [0, 0, 0, 0, 0, 0, 0], "Ir from the precursor alone, if its residues can form solids, and its carbon graphite, with no barrier": [0, 0.046, 5.9, 26, 160, 2000, 14000], "C left in broken ligands by its first dose": [13, 13, 12, 10, 10, 10, 9.3], "at_400_°C_where_the_cycles_give_no_growth": {"left_on_each_nm2": {"C*": 6.6, "C2*": 0.084, "CHC*": 0.072}, "most_limiting_step": "Ir(C2H4)2(acac)* → Ir(CH3C(O)CHC(CH2)O)(C2H4)2* + H*, in the dose and purge of Ir(C2H4)2(acac). Its barrier on the bare face is 0.58 eV. Made ten times faster both ways, it raises the growth a few cycles later from 1.6e-06 to 1.4e-05, the most of 39 tried that pile up no residue. Over the last 20 of 200 more cycles the mean growth is 0.00014 with that haste, and 4.6e-05 without."}}, "r²SCAN+rVV10": {"outcomes": {"50 to 650 °C": "no growth of Ir, with solid C favoured"}, "°C": [100, 150, 200, 250, 300, 350, 400], "Ir in a cycle": [0, 0, 0, 0, 0, 0, 0], "Ir from the precursor alone, with no sink for its carbon": [0, 0, 0, 0, 0, 0, 0], "Ir from the precursor alone, if its residues can form solids, and its carbon graphite, with no barrier": [0, 0.044, 0.81, 10, 25, 170, 2200], "C left in broken ligands by its first dose": [14, 14, 14, 12, 10, 10, 10], "at_400_°C_where_the_cycles_give_no_growth": {"left_on_each_nm2": {"C*": 5.5, "CHC*": 1.1, "C2*": 0.12}, "most_limiting_step": "Ir(C2H4)2(acac)* → Ir(CH3C(O)CHC(CH2)O)(C2H4)2* + H*, in the dose and purge of Ir(C2H4)2(acac). Its barrier on the bare face is 0.49 eV. Made ten times faster both ways, it raises the growth a few cycles later from 8.2e-07 to 6.6e-06, the most of 40 tried that pile up no residue. Over the last 20 of 200 more cycles the mean growth is 8e-05 with that haste, and 1.1e-05 without."}}, "optB88-vdW": {"outcomes": {"50 to 650 °C": "no growth of Ir, with solid C favoured"}, "°C": [100, 150, 200, 250, 300, 350, 400], "Ir in a cycle": [0, 0, 0, 0, 0, 0, 0], "Ir from the precursor alone, with no sink for its carbon": [0, 0, 0, 0, 0, 0, 0], "Ir from the precursor alone, if its residues can form solids, and its carbon graphite, with no barrier": [0, 0.019, 5.1, 14, 26, 250, 2800], "C left in broken ligands by its first dose": [12, 12, 11, 11, 11, 11, 9.0], "at_400_°C_where_the_cycles_give_no_growth": {"left_on_each_nm2": {"C*": 6.7, "C2*": 0.099}, "most_limiting_step": "C2H2* → C2H2(g), in the dose and purge of CH3OH. Its barrier on the bare face is 3.55 eV. Made ten times faster both ways, it raises the growth a few cycles later from 0.00064 to 0.0039, the most of 47 tried that pile up no residue. Over the last 20 of 200 more cycles the mean growth is 0.004 with that haste, and 0.00064 without."}}, "RPBE": {"outcomes": {"50 to 650 °C": "no growth of Ir, with solid C favoured"}, "°C": [100, 150, 200, 250, 300, 350, 400], "Ir in a cycle": [0, 0, 0, 0, 0, 0, 0], "Ir from the precursor alone, with no sink for its carbon": [0, 0, 0, 0, 0, 0, 0], "Ir from the precursor alone, if its residues can form solids, and its carbon graphite, with no barrier": [0, 0.02, 0.11, 0.076, 0.051, 0.039, 0.033], "C left in broken ligands by its first dose": [8.3, 7.5, 7.1, 6.2, 5.0, 3.8, 3.6], "at_400_°C_where_the_cycles_give_no_growth": {"left_on_each_nm2": {"C*": 6.7}, "most_limiting_step": "The face is still slowly filling with C, of which the doses remove less than they bring."}}, "rev-vdW-DF2, if every adsorbate crowds every other": {"50 to 650 °C": "no growth of Ir, with solid C favoured"}}, "one_simulated_cycle": {"about": "Cycle 100 of rev-vdW-DF2's simulation at 400 °C, on each nm². Only the largest amounts are given.", "doses": [{"dose": "Ir(C2H4)2(acac)", "gases_given_off_less_taken_up": {"H2(g)": 0.0084}, "left_after_its_purge": {"C*": 6.6, "C2*": 0.1, "CHC*": 0.056}}, {"dose": "CH3OH", "gases_given_off_less_taken_up": {"H2(g)": 0.23, "CH3OH(g)": -0.18, "HCHO(g)": 0.12, "CO(g)": 0.057}, "left_after_its_purge": {"C*": 6.6, "C2*": 0.084, "CHC*": 0.072}}]}, "simulated_window_up_to_400_°C": {"rev-vdW-DF2": "none", "r²SCAN+rVV10": "none", "optB88-vdW": "none", "RPBE": "none", "agreement": "No functional has one.", "rev-vdW-DF2, if every adsorbate crowds every other": "none", "rev-vdW-DF2, if the steps whose tops weren't found have no barrier": "none"}}